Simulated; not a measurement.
{"formula": "PdP2", "space_group": "Pa-3", "property": "phonon spectrum", "method": {"name": "harmonic phonons by finite displacements in r²SCAN", "program": "The DFT code for the forces and phonopy 4.13 for the interpolation, with our own scripts for the force constants and sums", "known_error": "In our tests of r²SCAN on insulators without moments, the highest optical frequency at Γ, without any longitudinal shift, was typically 1.3% from the measured one (91 crystals) and the entropy at 298 K 1.2% (62), with nine in ten within about 6 and 4%, but one soft polar mode was 30% too low."}, "notes": ["The force constants are from frozen waves at 4 distinct wavevectors, on a superlattice that is at least 11 Å across.", "The sums over the modes are given whether or not the crystal survives to each temperature, and leave out anharmonicity and thermal expansion.", "An instability between the calculated wavevectors could be missed, as could a weak one to a uniform strain.", "The Debye temperature is that of a Debye spectrum with the same mean frequency, and can lie far from the usual one, which rests on the sound waves.", "The dispersion's lines are in the reciprocal axes of the conventional cell, and run from Γ up to the wave that doubles the primitive cell. A point with * is interpolated, which is least sure for the lowest branches, and can make a real mode imaginary. Without the LO–TO splitting, its longitudinal modes may be too low at ζ = 0, and any interpolated point is less sure."], "caution": "Some of these results are doubtful; see the notes after them.", "structure": {"cell": {"a": 5.741}, "sites": [["Pd", "4a", 0, 0, 0], ["P", "8c", 0.3907, 0.3907, 0.3907]], "relaxed_in": "r²SCAN", "starting_structure": "a calculated one from the Alexandria database"}, "values": {"has_imaginary_modes": false, "highest_frequency_cm-1": 500, "optical_frequencies_at_gamma_cm-1": [144, 149, 149, 149, 158, 158, 202, 202, 202, 256, 274, 274, 274, 311, 311, 328, 328, 328, 331, 331, 331, 336, 336, 348, 348, 348, 387, 387, 387, 456, 484, 484, 484], "frequencies_at_zone_boundary_cm-1": {"X": [99, 99, 102, 102, 173, 173, 177, 177, 182, 182, 187, 187, 246, 246, 259, 259, 319, 319, 325, 325, 328, 328, 329, 329, 343, 343, 352, 352, 367, 367, 387, 387, 477, 477, 489, 489], "M": [142, 142, 142, 142, 156, 156, 156, 156, 198, 198, 198, 198, 235, 235, 235, 235, 315, 315, 315, 315, 333, 333, 333, 333, 356, 356, 356, 356, 374, 374, 374, 374, 491, 491, 491, 491], "R": [151, 151, 151, 151, 160, 160, 160, 160, 214, 214, 214, 214, 215, 215, 215, 215, 300, 300, 300, 300, 356, 356, 356, 356, 363, 363, 363, 363, 364, 364, 364, 364, 500, 500, 500, 500]}, "dispersion_cm-1": {"(ζ, 0, 0)": {"ζ = 0": [0, 0, 0, 144, 149, 149, 149, 158, 158, 202, 202, 202, 256, 274, 274, 274, 311, 311, 328, 328, 328, 331, 331, 331, 336, 336, 348, 348, 348, 387, 387, 387, 456, 484, 484, 484], "ζ = 1/4*": [53, 54, 102, 137, 137, 160, 164, 164, 167, 196, 198, 198, 252, 262, 266, 267, 316, 322, 323, 324, 327, 331, 332, 333, 333, 344, 346, 348, 352, 383, 387, 388, 464, 483, 487, 487], "ζ = 1/2": [99, 99, 102, 102, 173, 173, 177, 177, 182, 182, 187, 187, 246, 246, 259, 259, 319, 319, 325, 325, 328, 328, 329, 329, 343, 343, 352, 352, 367, 367, 387, 387, 477, 477, 489, 489]}, "(ζ, ζ, 0)": {"ζ = 0": [0, 0, 0, 144, 149, 149, 149, 158, 158, 202, 202, 202, 256, 274, 274, 274, 311, 311, 328, 328, 328, 331, 331, 331, 336, 336, 348, 348, 348, 387, 387, 387, 456, 484, 484, 484], "ζ = 1/4*": [77, 90, 128, 144, 148, 153, 157, 163, 181, 190, 197, 198, 246, 255, 256, 258, 318, 319, 320, 324, 326, 330, 331, 338, 340, 346, 348, 349, 354, 382, 383, 388, 472, 486, 487, 490], "ζ = 1/2": [142, 142, 142, 142, 156, 156, 156, 156, 198, 198, 198, 198, 235, 235, 235, 235, 315, 315, 315, 315, 333, 333, 333, 333, 356, 356, 356, 356, 374, 374, 374, 374, 491, 491, 491, 491]}, "(ζ, ζ, ζ)": {"ζ = 0": [0, 0, 0, 144, 149, 149, 149, 158, 158, 202, 202, 202, 256, 274, 274, 274, 311, 311, 328, 328, 328, 331, 331, 331, 336, 336, 348, 348, 348, 387, 387, 387, 456, 484, 484, 484], "ζ = 1/4*": [102, 102, 148, 150, 153, 153, 165, 165, 166, 196, 199, 199, 240, 248, 248, 248, 311, 311, 317, 317, 334, 336, 336, 343, 348, 348, 350, 350, 356, 381, 381, 385, 479, 490, 491, 491], "ζ = 1/2": [151, 151, 151, 151, 160, 160, 160, 160, 214, 214, 214, 214, 215, 215, 215, 215, 300, 300, 300, 300, 356, 356, 356, 356, 363, 363, 363, 363, 364, 364, 364, 364, 500, 500, 500, 500]}}, "density_of_states": {"bin_width_cm-1": 25, "percent_of_modes": [0, 0, 1, 1, 3, 6, 11, 8, 3, 7, 4, 0, 11, 16, 11, 6, 0, 0, 1, 10]}, "mean_frequency_cm-1": 287, "mean_frequency_by_element_cm-1": {"Pd": 191, "P": 335}, "debye_temperature_of_the_mean_frequency_K": 551, "widest_gap_cm-1": 68, "branch_groups": [{"branches": 16, "range_cm-1": [0, 274], "kinetic_energy_percent": {"Pd": 65, "P": 35}}, {"branches": 16, "range_cm-1": [300, 388], "kinetic_energy_percent": {"P": 90, "Pd": 10}}, {"branches": 4, "range_cm-1": [456, 500], "kinetic_energy_percent": {"P": 100}}], "zero_point_energy_meV_per_atom": 53.4, "vibrational_free_energy_meV_per_atom": {"50 K": 53, "100 K": 52, "200 K": 43, "298 K": 25, "600 K": -68, "1000 K": -249}, "vibrational_entropy_J_per_K_mol_atoms": {"50 K": 0.8, "100 K": 4.3, "200 K": 13.4, "298 K": 21.1, "600 K": 37.0, "1000 K": 49.4}, "isochoric_heat_capacity_J_per_K_mol_atoms": {"50 K": 2.3, "100 K": 8.7, "200 K": 17.5, "298 K": 21.0, "600 K": 23.9, "1000 K": 24.5}, "isochoric_specific_heat_at_298_K_J_per_g_K": 0.374, "mean_on_site_force_constant_N_per_m": {"Pd": 259, "P": 221}, "rms_displacement_along_one_axis_at_298_K_Å": {"Pd": 0.055, "P": 0.062}, "rms_displacement_along_one_axis_at_0_K_Å": {"Pd": 0.031, "P": 0.043}}, "ground_state": {"method": "r²SCAN", "program": "dft", "energy_above_hull_meV_per_atom": 59, "magnetic_order": "none"}, "notes_on_the_results": {"notes": ["With so small a gap the electrons are smeared by 0.15 eV, as a metal's are, which can put some of them across it.", "The band gap in r²SCAN is too small for Born charges, so the LO–TO splitting is left out near Γ, and the top of each band of modes may be too low. So may the highest frequency, and any gap between the bands may be too wide or not be real.", "The zone's boundary is listed only where a wave doubles the cell. The softest mode there has 66% of its kinetic energy on Pd and 34% on P, and moves the atoms mostly across the wavevector.", "The remaining notes are on the crystal's structure and ground state.", "The crystal lies 59 meV per atom above another structure of this formula, one from the Materials Project in space group C2/c.", "In r²SCAN, a gap as narrow as this crystal's is often half the real one, or less."]}, "run_times": {"this_property": ["r²SCAN single point (12 atoms, 432 k-points): 26 s on 4 vCPUs (Intel Xeon).", "r²SCAN single point, 16 runs: from 15 s (12 atoms, 432 k-points) to 1.8 min (24 atoms, 216 k-points) on 16 vCPUs, summing to 15 min.", "phonopy, phonon spectrum and thermal properties from given force constants (12 atoms): 2 s on 4 vCPUs (AMD EPYC).", "phonopy, phonon density of states from given force constants (12 atoms): 2 s on 4 vCPUs (AMD EPYC).", "phonopy, phonon dispersion from given force constants (12 atoms): 2 s on 4 vCPUs (AMD EPYC).", "Together these used 4.1 vCPU-hours."]}}